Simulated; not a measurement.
{"formula": "Zr3MnPd12", "space_group": "P4/mmm", "property": "relaxed structure and formation energy", "method": {"name": "r²SCAN", "program": "dft", "known_error": "On magnetic metals in our tests, it missed measured formation enthalpies by 0.08 eV per atom and volumes by 2% on average. Its competing phases and elements may have used any of our builds. Put on one zero, their energies agreed within 0.13 meV per atom in nine of ten, but about one magnetic run in fifty ended in another state."}, "notes": ["A learned potential took the relaxation's first steps, and DFT finished it. No distortion of lower symmetry was looked for, except any that an order of spins or orbitals brings, so the crystal may be unstable against one.", "The hull is built from a list of measured and predicted phases of these elements, in the same method. Most of those were relaxed by a learned potential and then loosely by DFT, which in a few left the potential's cell as it was.", "In our tests the cohesive energies of 22 transition metals missed by 0.4 eV per atom on average, and a compound carries its elements' errors in proportion.", "The states at the Fermi level are averaged over about 0.1 eV.", "A label such as Zr1 counts that element's sites, in the structure's order.", "The formation energy is relative to ω-Zr (lower in r²SCAN than its usual form), antiferromagnetic δ-Mn (lower in r²SCAN than its usual form) and fcc Pd (ferromagnetic in r²SCAN, unlike the real metal; the moments lower that metal by about 10 meV per Pd atom).", "Our list of phases has no other structure of this formula, so none was compared.", "r²SCAN can give a metal moments that are too large, or that the real one lacks, and can choose the wrong order."], "caution": "Some of these results are doubtful; see the notes after them.", "values": {"formation_energy_eV_per_atom": -0.744, "energy_above_hull_meV_per_atom": 0, "cohesive_energy_eV_per_atom": 5.09, "band_gap_eV": 0.0, "states_at_fermi_level_per_eV_per_atom": 0.18, "unenhanced_sommerfeld_coefficient_mJ_per_K2_per_mol_of_atoms": 0.43, "density_g_per_cm3": 10.59, "volume_Å3_per_atom": 15.73, "magnetic_order": "antiferromagnetic", "kind_of_order_is_decided_in_this_method": false, "net_moment_μB_per_formula_unit": 0.0, "dimensions_of_bonding": 3, "is_polar": false, "nearest_neighbours_Å": {"Zr–Pd": 2.75, "Mn–Pd": 2.79, "Pd–Pd": 2.79}, "neighbours": {"Zr1 and Zr2": "12 Pd at 2.75 to 2.89 Å [cuboctahedron]", "Mn": "12 Pd (8 at 2.79 and 4 at 2.82 Å) [cuboctahedron]", "Pd1, Pd3 and Pd4": "8 Pd at 2.81 to 2.82 Å and 4 Zr at 2.82 to 2.89 Å [cuboctahedron]", "Pd2": "8 Pd at 2.79 Å and 4 Mn at 2.82 Å [cuboctahedron]", "Pd5": "2 Zr at 2.75 Å, 2 Mn at 2.79 Å and 8 Pd (2 at 2.79 and 6 at 2.82 Å) [cuboctahedron]"}, "shortest_distances_of_other_pairs_Å": {"Zr–Mn": 3.86, "Zr–Zr": 3.98, "Mn–Mn": 3.98}, "lowest_mixture_of_other_formulas": [{"formula": "Zr2MnPd9", "space_group": "P4/mmm", "share_of_atoms": 0.75, "formation_energy_eV_per_atom": -0.705, "structure_is_from": "Alexandria"}, {"formula": "ZrPd3", "space_group": "P6_3/mmc", "share_of_atoms": 0.25, "formation_energy_eV_per_atom": -0.847, "structure_is_from": "the Materials Project"}], "energy_above_that_mixture_meV_per_atom": -3}, "structure": {"cell": {"a": 3.981, "c": 15.883}, "sites": [["Zr", "1a", 0, 0, 0], ["Zr", "2g", 0, 0, 0.2569], ["Mn", "1b", 0, 0, 0.5], ["Pd", "1c", 0.5, 0.5, 0], ["Pd", "1d", 0.5, 0.5, 0.5], ["Pd", "2h", 0.5, 0.5, 0.2505], ["Pd", "4i", 0, 0.5, 0.1253], ["Pd", "4i", 0, 0.5, 0.3766]], "relaxed_in": "r²SCAN", "before_relaxation": {"source": "a calculated one from the Alexandria database", "space_group": "P4/mmm", "cell": {"a": 4.021, "c": 15.956}, "sites": [["Zr", "1a", 0, 0, 0], ["Zr", "2g", 0, 0, 0.2571], ["Mn", "1b", 0, 0, 0.5], ["Pd", "1c", 0.5, 0.5, 0], ["Pd", "1d", 0.5, 0.5, 0.5], ["Pd", "2h", 0.5, 0.5, 0.2513], ["Pd", "4i", 0, 0.5, 0.1258], ["Pd", "4i", 0, 0.5, 0.3776]]}}, "notes_on_the_results": {"notes": ["The relaxed crystal is itself among the listed phases, one from Alexandria.", "The magnetic order is undecided, since the lowest states are too close to rank with confidence."]}, "run_times": {"relaxation_and_ground_state": ["The learned potential PET-OMat, first guess at the structure, which DFT may not use (16 atoms): 7 s on 4 vCPUs (Intel Xeon).", "r²SCAN single point (16 atoms, 32 k-points, spin-polarised): 13 s on 4 vCPUs (AMD EPYC).", "r²SCAN single point, 13 runs (spin-polarised): from 10 s (16 atoms, 243 k-points, light settings) to 2.1 min (32 atoms, 576 k-points) on 16 vCPUs, summing to 8.8 min.", "r²SCAN relaxation, 4 runs (spin-polarised): from 21 s (16 atoms, 196 k-points, 4 steps) to 3.7 min (32 atoms, 576 k-points, 5 steps) on 16 vCPUs (AMD EPYC), summing to 6.8 min.", "r²SCAN single point with band energies (32 atoms, 576 k-points, bands at 77 k-points, spin-polarised): 2.3 min on 16 vCPUs (AMD EPYC).", "Together these used 4.8 vCPU-hours."]}}